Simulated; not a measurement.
{"formula": "BaMg2PtAl", "space_group": "P4/mmm", "property": "magnetic ground state among collinear orders", "method": {"name": "r²SCAN", "program": "dft", "known_error": "On metals with no moment on V to Ni or in an f shell in our tests, it told rightly whether a magnet has a net moment or is an antiferromagnet in 4 of 7, gave moments to 7 of 18 that have no magnetic order, and made weak magnets' moments several times too large. Its competing phases and elements may have used any of our builds. Put on one zero, their energies agreed within 0.13 meV per atom in nine of ten, but about one magnetic run in fifty ended in another state."}, "notes": ["The moments are spins alone, and a site's is that within a sphere whose radius is about 0.4 of its atom's shortest bond.", "The values with spin–orbit coupling rest on a further run, with no atom moved and the spins started along c. All the others leave it out.", "r²SCAN can give a metal moments that are too large, or that the real one lacks, and can choose the wrong order."], "caution": "Some of these results are doubtful; see the notes after them.", "values": {"magnetic_order": "ferromagnetic", "kind_of_order_is_decided_in_this_method": true, "net_moment_μB_per_formula_unit": 0.91, "magnetisation_T": 0.083, "site_moments_μB": {"Ba": 0.18, "Pt": 0.11}, "spin_polarisation_at_fermi_level_percent": -4, "with_spin_orbit": {"sizes_of_spin_moments_μB": {"Ba": 0.18}, "net_spin_moment_μB_per_formula_unit": 0.9}, "without_it_on_the_same_k_points": {"sizes_of_spin_moments_μB": {"Ba": 0.18}, "net_spin_moment_μB_per_formula_unit": 0.9}, "list_of_orders": [{"order": "parallel spins", "energy_meV_per_magnetic_atom": 0}, {"order": "spins opposed in 1/4 of the Ba–Ba pairs at 5.13 Å", "energy_meV_per_magnetic_atom": 17.6}, {"order": "no moments", "energy_meV_per_magnetic_atom": 64}]}, "structure": {"cell": {"a": 5.134, "c": 4.855}, "sites": [["Ba", "1a", 0, 0, 0], ["Mg", "2e", 0, 0.5, 0.5], ["Pt", "1d", 0.5, 0.5, 0.5], ["Al", "1c", 0.5, 0.5, 0]], "relaxed_in": "r²SCAN", "starting_structure": "a calculated one from the Alexandria database"}, "ground_state": {"method": "r²SCAN", "program": "dft", "energy_above_hull_meV_per_atom": 52}, "notes_on_the_results": {"notes": ["By their coarse meshes of k-points, the list's energies can be several meV off.", "The polarisation is averaged over about 0.1 eV, and is negative since it favours the minority spin.", "This is the lowest state found from eight collinear starts. The list's distances and energies, per Pt, are from rougher runs with fewer k-points, on the structure relaxed from parallel spins. With the full k-points, and relaxed only where that promised a gain, the best other state lies 22 meV per Pt higher. Most of the moment lies outside the spheres of the atoms that count as magnetic, so these energies aren't couplings between those atoms' spins. The best other state turns over less often than the simplest orders do, as with two layers up and two down, or unevenly, as with one spin in four. None of those simplest orders was found below the state without moments. Against parallel spins, that lies at +70 meV per Pt with the full k-points."]}}